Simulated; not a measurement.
{"formula": "Li4UF8", "space_group": "Pnma", "property": "orbital make-up of the electronic states", "method": {"name": "r²SCAN+U (U = 1 eV on uranium), with Löwdin's projections of the states", "program": "dft", "known_error": "We haven't tested it with a U on an f shell, and without a U another choice of orbitals often changes a share by 10 to 60% of itself, and typically moves a centre by 0.1 eV, or by 0.3 for an early metal's d and 0.7 for a metal's p."}, "notes": ["The DFT code projects the states on free atoms' orbitals, made orthogonal by Löwdin's method, and our own script averages over energy, so counts and shares are approximate.", "A shell's centre is the mean energy of the middle 80% of its filled states, over all its element's atoms, and its marks are the means around their 10% and 90% points. Its count includes its share of the bonds, so a formally empty shell has one too.", "What a shell has below the lowest energy that is counted, as in the 2s bands of N, O and F, is left out, so its count can be short.", "Energies are from the valence-band top, and states are counted down to −12 eV. A shell may have gaps between its marks, so its centre is a mean and needn't be a level. Weight in a distant band can pull a mark far out, and the centre too.", "The U lowers the filled states of the shell that it acts on and raises the empty ones, so these figures depend on its size.", "In reality the 5f states of U are much changed by spin–orbit coupling and by correlation, which are left out, so their figures are only a rough guide.", "The shares of the highest filled and the lowest empty state are means over any states that are degenerate with them. Those within 0.3 eV can differ, since a flatter band nearby can outweigh that state.", "The rest of the states lies in shells that aren't named, such as most elements' outer s, or in no orbital, as between the atoms. Most metals' empty p shells aren't projected on, so their neighbours' counts and shares take in part of that weight.", "The d shell of U is wide enough to take in part of the neighbours' states, so its weight in the filled states can be too high.", "The remaining notes are on the crystal's structure and ground state.", "The ground state's moments on uranium are the spins alone, without the orbital moments that spin–orbit coupling brings. The real moments on uranium, and their order, may be quite different, or they may vanish.", "In our tests on UO₂, CeO₂ and CeF₃, the gap in r²SCAN+U was about 1 to 3 eV too narrow (against the measured gaps in Chen and Kaltsoyannis, J. Phys. Chem. C 126, 11426, 2022; Lukens et al., Chemical Science, 2023; and Itoh et al., Journal of Luminescence, 2009).", "With spin–orbit coupling a gap in r²SCAN+U is usually too narrow, so it needn't be nearer the real one than the gap without.", "r²SCAN+U can choose the wrong magnetic order, or give one to a crystal that really has none."], "caution": "The crystal's structure or ground state is in some doubt; see the notes after the results.", "structure": {"cell": {"a": 9.717, "b": 10.038, "c": 5.777}, "sites": [["Li", "8d", 0.1019, 0.0787, 0.1283], ["Li", "8d", 0.1275, 0.0527, 0.6226], ["U", "4c", 0.3638, 0.25, 0.8698], ["F", "4c", 0.1883, 0.25, 0.6268], ["F", "4c", 0.2001, 0.25, 0.1308], ["F", "8d", 0.0174, 0.6093, 0.1329], ["F", "8d", 0.0175, 0.6134, 0.6141], ["F", "8d", 0.2406, 0.5305, 0.3774]], "relaxed_in": "r²SCAN+U (U = 1 eV on uranium)", "starting_structure": "a calculated one from the Materials Project"}, "values": {"filled_shells": {"U 6d": {"electrons_per_atom": 1.2, "centre_eV": -5.75, "lower_mark_eV": -6.2, "upper_mark_eV": -4.7}, "U 5f": {"electrons_per_atom": 2.6, "centre_eV": -1.08, "lower_mark_eV": -5.1, "upper_mark_eV": 0.0}, "F 2p": {"electrons_per_atom": 5.6, "centre_eV": -4.64, "lower_mark_eV": -6.0, "upper_mark_eV": -3.7}}, "shares_within_0.3_eV_of_the_valence_band_top_percent": {"U 5f": 92, "F 2p": 7, "the rest": 1}, "shares_within_0.3_eV_of_the_conduction_band_bottom_percent": {"U 5f": 92, "F 2p": 6, "U 6d": 1, "the rest": 1}, "shares_of_the_highest_filled_state_percent": {"U 5f": 90, "F 2p": 9, "the rest": 1}, "shares_of_the_lowest_empty_state_percent": {"U 5f": 91, "F 2p": 6, "U 6d": 1, "the rest": 1}, "other_spins_edge_below_the_valence_band_top_eV": 3.39, "other_spins_edge_above_the_conduction_band_bottom_eV": 0.83, "top_and_bottom_have_opposite_spins": false}, "ground_state": {"method": "r²SCAN+U", "program": "dft", "energy_above_hull_meV_per_atom": 13, "magnetic_order": "ferromagnetic", "kind_of_order_is_decided_in_this_method": false}, "notes_on_the_results": {"notes": ["The remaining notes are on the crystal's structure and ground state.", "The magnetic order is undecided, since the lowest states are too close to rank with confidence.", "The electrons with a U may settle in several states, and this is the lowest that a search found in this cell.", "The ground state's band edges weren't searched for again with spin–orbit coupling, so its gap with that may be too wide."]}, "run_times": {"this_property": ["r²SCAN+U single point with density of states (52 atoms, 45 k-points, 360-point k-mesh for the density of states, spin-polarised): 7.2 min on 16 vCPUs (AMD EPYC)."]}}